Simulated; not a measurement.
{"formula": "Pd2HfAl", "space_group": "Fm-3m", "property": "relaxed structure and ground state", "method": {"name": "PBE", "program": "VASP 6.6.1", "in_general": "The crystal is relaxed with density functional theory in VASP, a plane-wave PAW code, using PBE, a GGA functional, with spin. DFT starts from a learned potential's guess (PET-MAD or PET-OMat) where that lies near the starting structure, and from the starting structure too where the guess goes far. A few collinear magnetic orders are tried wherever a moment survives, and the relaxation keeps the starting symmetry unless such an order lowers it. All this is at 0 K, for perfectly ordered crystals, without zero-point energy, spin–orbit coupling, a Hubbard U or long-range dispersion forces. VASP gives the energies, forces and stresses, and our own optimiser moves the atoms and the cell, with the stress corrected for the finite cutoff."}, "values": {"volume_Å3_per_atom": 16.6, "density_g_per_cm3": 10.46, "formation_energy_eV_per_atom": -0.815, "band_gap_eV": 0.0, "magnetic_order": "none"}, "structure": {"cell": {"a": 6.428}, "sites": [["Pd", "8c", 0.25, 0.25, 0.25], ["Hf", "4a", 0, 0, 0], ["Al", "4b", 0.5, 0.5, 0.5]], "relaxed_in": "PBE", "starting_structure": "a calculated one from the Materials Project", "before_relaxation": {"space_group": "Fm-3m", "cell": {"a": 6.379}, "sites": [["Pd", "8c", 0.25, 0.25, 0.25], ["Hf", "4a", 0, 0, 0], ["Al", "4b", 0.5, 0.5, 0.5]]}}, "notes_on_the_results": {"notes": ["Relaxed Pd₂HfAl: space group Fm-3m, 4 atoms in the primitive cell, 16.60 Å³ per atom, 10.46 g/cm³", "Neighbours: Pd has 4 Hf at 2.78 Å, 4 Al at 2.78 Å and 6 Pd at 3.21 Å. Hf has 8 Pd at 2.78 Å and 6 Al at 3.21 Å. Al has 8 Pd at 2.78 Å and 6 Hf at 3.21 Å.", "Formation energy: −0.815 eV per atom, from fcc Pd (space group Fm-3m, ferromagnetic in PBE, unlike the real metal), hcp Hf (space group P6_3/mmc) and fcc Al (space group Fm-3m).", "Magnetism: no moments. No lower state came from starting with parallel spins.", "Band gap (PBE): none, so it is a metal. The density of states at the Fermi level, averaged over about 0.1 eV, is 0.59 per eV per atom."]}, "run_times": {"this_calculation": ["VASP, PBE single point, 3 runs (4 atoms, light settings): from 15 s (4×4×4 k-mesh, spin-polarised) to 45 s (7×7×7 k-mesh) on 16 vCPUs, summing to 78 s.", "The learned potential PET-OMat, finite-difference Hessian to precondition DFT's relaxation, 2 runs (4 atoms): 7 s each on 4 vCPUs (Intel Xeon).", "VASP, PBE relaxation, 2 runs (4 atoms, 2 steps): 34 s (7×7×7 k-mesh) and 40 s (12×12×12 k-mesh) on 16 vCPUs (Intel Xeon).", "VASP, PBE single point with band energies (4 atoms, 9×9×9 k-mesh, bands at 72 k-points): 24 s on 16 vCPUs (Intel Xeon).", "Together these used 48 vCPU-minutes."]}}